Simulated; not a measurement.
{"formula": "Nb4Co2In5", "space_group": "P2/m", "property": "magnetic ground state among collinear orders", "method": {"name": "r²SCAN", "program": "dft", "known_error": "On metals of V to Ni other than oxides and halides in our tests, it told rightly whether a magnet has a net moment or is an antiferromagnet in 82 of 96, made strong magnets' net moments 14% too large on average, and gave moments to 13 of 22 that have no magnetic order. Its competing phases and elements may have used any of our builds. Put on one zero, their energies agreed within 0.13 meV per atom in nine of ten, but about one magnetic run in fifty ended in another state."}, "notes": ["The moments are spins alone, and a site's is that within a sphere whose radius is about 0.4 of its atom's shortest bond.", "A label such as Nb1 counts that element's sites, in the structure's order.", "r²SCAN puts the magnetic metals Cr, Fe and Co too low in energy beside many of their compounds, so one that has been made can seem unstable, most of all where that element is among its competing phases.", "Plain r²SCAN's moments in the antiferromagnetic metals that we tested were about right where the measured ones are large, but 1 to 2 μB too high where those are about 2 μB or less. Plain r²SCAN also gives moments, small or large, to many metals that have no magnetic order."], "caution": "Some of these results are doubtful; see the notes after them.", "structure": {"cell": {"a": 7.535, "b": 3.021, "c": 9.043, "beta": 94.59}, "sites": [["Nb", "2m", 0.3055, 0, 0.5713], ["Nb", "2m", 0.2888, 0, 0.1645], ["Co", "2n", 0.4202, 0.5, 0.3709], ["In", "1b", 0, 0.5, 0], ["In", "2n", 0.0307, 0.5, 0.3383], ["In", "2n", 0.3608, 0.5, 0.8695]], "relaxed_in": "r²SCAN", "starting_structure": "a calculated one from the Alexandria database"}, "values": {"magnetic_order": "antiferromagnetic", "kind_of_order_is_decided_in_this_method": true, "net_moment_μB_per_formula_unit": 0.0, "site_moments_μB": {"Nb1": [0.11, -0.11], "Nb2": [0.06, -0.06], "Co": [1.2, -1.2]}, "list_of_orders": [{"order": "the ground state's order (spins opposed in none of the Co–Co pairs at 2.54 Å, none at 6.88 Å and all at 6.93 Å)", "energy_meV_per_magnetic_atom": -7.5}, {"order": "spins opposed in none of the Co–Co pairs at 2.54 Å, all at 6.88 Å and all at 6.93 Å", "energy_meV_per_magnetic_atom": -1.1}, {"order": "spins opposed in all of the Co–Co pairs at 2.54 Å, none at 6.88 Å and none at 6.93 Å", "energy_meV_per_magnetic_atom": -0.9}, {"order": "spins opposed in all of the Co–Co pairs at 2.54 Å, all at 6.88 Å and none at 6.93 Å", "energy_meV_per_magnetic_atom": -0.9}, {"order": "parallel spins", "energy_meV_per_magnetic_atom": 0}]}, "ground_state": {"method": "r²SCAN", "program": "dft", "energy_above_hull_meV_per_atom": 65}, "notes_on_the_results": {"notes": ["By their coarse meshes of k-points, the list's energies can be several meV off.", "Spins are parallel out to 6.55 Å, and opposed in half of the Co–Co pairs at 6.92 Å and in 2/3 at 7.54 Å. The spins form (1 0 −2) layers 1.4 to 2.6 Å apart, two up and two down.", "This is the lowest state found from 17 collinear starts. The list's distances and energies, per Co, are from rougher runs with fewer k-points, on the structure relaxed from parallel spins. With the two compared states relaxed and with the full k-points, this state lies 9.0 meV per Co below parallel spins. The list leaves out further states, from +1.0 up."]}}